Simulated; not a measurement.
{"formula": "CaY2In9", "space_group": "P4/mmm", "property": "plasma frequency and Fermi velocity", "method": {"name": "r²SCAN", "program": "The DFT code and BoltzTraP2 26.3.1", "known_error": "In our tests on 28 metals, its plasma frequencies missed the measured ones by 13% in the median and were mostly too high, most of all in the magnets Fe and FeSn, at 1.7 and 2.6 times the measured."}, "notes": ["BoltzTraP2 interpolated the bands from 1125 irreducible k-points. The sums over the Fermi surface are at 300 K, without spin–orbit coupling. The plasma frequency is Drude's, unscreened. All electrons are taken to have one mean free path λ, which isn't calculated. Correlations that make electrons heavier are left out."], "structure": {"cell": {"a": 4.63, "c": 13.91}, "sites": [["Ca", "1a", 0, 0, 0], ["Y", "2g", 0, 0, 0.3362], ["In", "1c", 0.5, 0.5, 0], ["In", "2e", 0, 0.5, 0.5], ["In", "2h", 0.5, 0.5, 0.3337], ["In", "4i", 0, 0.5, 0.168]], "relaxed_in": "r²SCAN", "starting_structure": "a calculated one from the Alexandria database"}, "values": {"plasma_frequency_eV": 5.9, "rms_fermi_velocity_1e5_m_per_s": 8.49, "resistivity_times_mean_free_path_1e-16_ohm_m2": 13.0, "lowest_plasma_frequency_eV": 5.86, "highest_plasma_frequency_eV": 5.98, "resistivity_times_mean_free_path_along_best_axis_1e-16_ohm_m2": 12.8, "resistivity_times_mean_free_path_along_worst_axis_1e-16_ohm_m2": 13.1}, "ground_state": {"method": "r²SCAN", "program": "dft", "energy_above_hull_meV_per_atom": 12, "magnetic_order": "none"}, "notes_on_the_results": {"notes": ["The plasma frequency is 5.86 eV in the ab plane and 5.98 along c, with a root mean square of 5.90. On their own k-mesh, these sums have 0.46 states per eV and atom at the Fermi level.", "The resistivity times λ is 13.1 × 10⁻¹⁶ Ω m² in the ab plane and 12.8 along c, with a harmonic mean of 13.0."]}, "run_times": {"this_property": ["r²SCAN single point with band energies (12 atoms, 144 k-points, bands at 40 k-points): 25 s on 4 vCPUs (AMD EPYC).", "r²SCAN single point with band energies, 8 runs (12 atoms, 144 k-points): from 12 s (bands at 84 k-points) to 47 s (bands at 1,125 k-points) on 16 vCPUs (AMD EPYC), summing to 4.1 min.", "BoltzTraP2, band interpolation and Boltzmann transport, 5 runs (12 atoms, 8 bands): from 7 s (40 irreducible k-points) to 16 s (1,125 irreducible k-points) on 4 vCPUs (AMD EPYC), summing to 49 s.", "Together these used 71 vCPU-minutes."]}}